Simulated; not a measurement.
{"formula": "NaGaH3BP2O10", "space_group": "C2/c", "property": "surface energy and band edges", "of": {"face": "(1 1 0)", "terminations": ["O (out of HO2), with O (out of PO2) at 0.19 Å, P at 0.94 Å, Na at 1.07 Å, half a plane of O at 1.43 Å and O at 1.66 Å beneath it as cut", "half a plane of O, with PO (out of PO2) at 1.32 Å, HO (out of HO2) at 1.48 Å and H at 1.60 Å beneath it as cut"]}, "method": {"name": "r²SCAN on a slab", "program": "dft"}, "notes": ["The cut isn't flat, but goes round some atoms.", "The slab's two sides differ, so its energy and stress are their means, and any pair of numbers is in the order of the terminations.", "The slab is bare and stoichiometric. A learned potential (PET-OMat) chose its cut.", "The remaining notes are on the crystal's structure and ground state.", "The gap in r²SCAN is typically 20 to 30% too narrow, by our tests."], "caution": "Some of these results are doubtful; see the notes after them.", "values": {"mean_surface_energy_J_per_m2": null, "ionisation_energy_eV": null, "electron_affinity_eV": null}, "structure": {"cell": {"a": 10.395, "b": 8.114, "c": 9.074, "beta": 116.5}, "sites": [["Na", "4e", 0, 0.1351, 0.25], ["Ga", "4c", 0.25, 0.25, 0], ["H", "4d", 0.25, 0.25, 0.5], ["H", "8f", -0.0099, 0.3181, 0.9272], ["B", "4e", 0, 0.5298, 0.25], ["P", "8f", 0.2224, 0.0666, 0.6778], ["O", "8f", 0.0621, 0.3703, 0.9013], ["O", "8f", 0.1108, 0.4205, 0.2484], ["O", "8f", 0.1619, 0.1995, 0.5413], ["O", "8f", 0.1719, 0.1064, 0.11], ["O", "8f", 0.1743, 0.0983, 0.8105]], "relaxed_in": "r²SCAN", "starting_structure": "a measured one from the Crystallography Open Database", "slab": {"atoms": 108, "thickness_A": 18.3, "surface_cell": {"a": 6.59, "b": 9.07, "gamma": 110.6}}}, "ground_state": {"method": "r²SCAN", "program": "dft", "energy_above_hull_meV_per_atom": 0, "magnetic_order": "none"}, "notes_on_the_results": {"notes": ["As cut, the slab has an electric field inside, from a polar cut or from charge that passes between its sides, and it wasn't relaxed. Another termination of this face needn't have one. Such a field tilts a slab's levels, and makes its energy depend on its thickness. So its figures are unreliable, and none is given as a value.", "The cut breaks 7.1 Na–O (2.47 to 2.62 Å), 5.4 Ga–O (1.93 to 2.00 Å) and 1.8 B–O (1.46 Å) bonds per nm², besides 1.8 H···O (1.98 Å) hydrogen bonds, for the two new faces together.", "The remaining notes are on the crystal's structure and ground state.", "Learned potentials relaxed some other structures of this formula and put them higher, and DFT didn't calculate them, so one may still be lower."], "on_the_method": {"known_error": "None applies, since it gives no value."}}, "run_times": {"this_property": ["The learned potential PET-OMat, first guess at the structure, which DFT may not use (36 atoms): 10 s on 4 vCPUs (Intel Xeon).", "The learned potential PET-OMat, screening and relaxations of candidate slabs, 7 runs: from 12 s (at most 128 atoms) to 20 min (at most 128 atoms, 11 faces) on 16 vCPUs (AMD EPYC), summing to 52 min.", "r²SCAN relaxation in a fixed cell, 4 runs (4 k-points, cell with vacuum): from 46 s (108 atoms, 8 steps) to 3.4 min (216 atoms, 14 steps) on 16 vCPUs, summing to 7.4 min.", "r²SCAN single point, 19 runs: from 7 s (36 atoms, 48 k-points) to 5.5 min (108 atoms, 54 k-points, cell with vacuum) on 16 vCPUs (AMD EPYC), summing to 27 min.", "r²SCAN single point, 2 runs (36 atoms, 36 k-points): 15 to 16 s each on 4 vCPUs (AMD EPYC).", "r²SCAN single point with band energies, 2 runs (bands at 14 k-points, cell with vacuum): 2.4 min (180 atoms, 6 k-points) and 3.1 min (216 atoms, 4 k-points) on 16 vCPUs (AMD EPYC).", "r²SCAN single point with band energies, 2 runs (36 atoms, bands at 1 k-point): 9 s (16 k-points) and 11 s (30 k-points) on 4 vCPUs (AMD EPYC).", "HSE06 single point with band energies (36 atoms, 16 k-points, bands at 1 k-point): 17 s on 16 vCPUs (AMD EPYC).", "HSE06 single point (108 atoms, 4 k-points, cell with vacuum): 1.9 min on 16 vCPUs (AMD EPYC).", "Together these used 25 vCPU-hours.", "These runs were for 6 cuts of its faces together."]}}